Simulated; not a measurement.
{"formula": "Ni2PtSn", "space_group": "Fm-3m", "property": "relaxed structure and formation energy", "method": {"name": "r²SCAN", "program": "our DFT code", "known_error": "On alloys and other crystals with few anions or none in our tests, it missed measured formation enthalpies by 0.05 eV per atom and volumes by 1.5% on average. Its competing phases and elements may have used any of our builds. Put on one zero, their energies agreed within 0.13 meV per atom in nine of ten, but about one magnetic run in fifty ended in another state."}, "notes": ["A learned potential took the relaxation's first steps, and DFT finished it. No distortion of lower symmetry was looked for, except any that an order of spins or orbitals brings, so the crystal may be unstable against one.", "The values with spin–orbit coupling rest on a further run, with no atom moved. All the others leave it out. In our tests on six compounds, our DFT code and VASP differed by 0.01 eV per atom on average in the coupling's effect on the formation energy.", "The hull is built from a list of measured and predicted phases of these elements, in the same method. Most of those were relaxed by a learned potential and then loosely by DFT, which in a few left the potential's cell as it was.", "In our tests the cohesive energies of 22 transition metals missed by 0.4 eV per atom on average, and a compound carries its elements' errors in proportion.", "The states at the Fermi level are averaged over about 0.1 eV.", "The formation energy is relative to ferromagnetic fcc Ni, fcc Pt and grey Sn.", "r²SCAN puts grey tin, the reference for Sn, about 0.1 eV per atom too far below white tin, the metal (against the real difference in Mehl et al., arXiv:2010.07168). So a metal's formation energy can be about 0.1 eV too high for each Sn atom, as our fit to measured intermetallics also finds, with a wide scatter. That changes its energy above the hull only where elemental Sn is a competing phase."], "caution": "Some of these results are doubtful; see the notes after them.", "values": {"formation_energy_eV_per_atom": -0.186, "energy_above_hull_meV_per_atom": 117, "cohesive_energy_eV_per_atom": 4.75, "band_gap_eV": 0.0, "states_at_fermi_level_per_eV_per_atom": 0.55, "unenhanced_sommerfeld_coefficient_mJ_per_K2_per_mol_of_atoms": 1.3, "density_g_per_cm3": 12.92, "volume_Å3_per_atom": 13.85, "magnetic_order": "none", "formation_energy_with_spin_orbit_eV_per_atom": -0.173, "band_gap_with_spin_orbit_eV": 0.0, "states_at_fermi_level_with_spin_orbit_per_eV_per_atom": 0.57, "dimensions_of_bonding": 3, "is_polar": false, "nearest_neighbours_Å": {"Ni–Pt": 2.62, "Ni–Sn": 2.62}, "neighbours": {"Ni": "4 Pt at 2.62 Å, 4 Sn at 2.62 Å and 6 Ni at 3.03 Å", "Pt": "8 Ni at 2.62 Å and 6 Sn at 3.03 Å", "Sn": "8 Ni at 2.62 Å and 6 Pt at 3.03 Å"}, "lowest_mixture_of_other_formulas": [{"formula": "PtSn", "space_group": "P6_3/mmc", "share_of_atoms": 0.5, "formation_energy_eV_per_atom": -0.607, "structure_is_from": "the Materials Project"}, {"formula": "Ni", "share_of_atoms": 0.5}], "energy_above_that_mixture_meV_per_atom": 117}, "structure": {"cell": {"a": 6.052}, "sites": [["Ni", "8c", 0.25, 0.25, 0.25], ["Pt", "4a", 0, 0, 0], ["Sn", "4b", 0.5, 0.5, 0.5]], "relaxed_in": "r²SCAN", "before_relaxation": {"source": "a calculated one from the Alexandria database", "space_group": "Fm-3m", "cell": {"a": 6.12}, "sites": [["Ni", "8c", 0.25, 0.25, 0.25], ["Pt", "4a", 0, 0, 0], ["Sn", "4b", 0.5, 0.5, 0.5]]}}, "notes_on_the_results": {"notes": ["Another structure of this formula, one from OQMD in space group P4/mmm, lies 77 meV per atom below the crystal. That structure has a formation energy of −0.263 eV per atom and 13.9 Å³ per atom, and is listed with 4 atoms in its primitive cell. On its own mesh of k-points, that structure's gap is zero in r²SCAN.", "No lower state came from starting with parallel or opposed spins."]}, "run_times": {"relaxation_and_ground_state": ["The learned potential PET-OMat, first guess at the structure, which DFT may not use (4 atoms): 8 s on 4 vCPUs (Intel Xeon).", "Our DFT code, r²SCAN single point, 10 runs: from 4 s (4 atoms, 8×8×8 k-mesh, spin-polarised, light settings) to 18 s (8 atoms, 256 k-points, spin-polarised, light settings) on 4 vCPUs, summing to 83 s.", "Our DFT code, r²SCAN relaxation, 2 runs (4 atoms): 5 s (9×9×9 k-mesh, 5 steps) and 13 s (16×16×16 k-mesh, 2 steps) on 4 vCPUs.", "Our DFT code, r²SCAN single point with band energies (4 atoms, 9×9×9 k-mesh, bands at 132 k-points): 4 s on 4 vCPUs (AMD EPYC).", "Our DFT code, r²SCAN single point with density of states (4 atoms, 14×14×14 k-mesh): 6 s on 4 vCPUs (AMD EPYC).", "Our DFT code, r²SCAN+SOC single point with density of states (4 atoms, 14×14×14 k-mesh): 13 s on 16 vCPUs (Intel Xeon).", "Together these used 11 vCPU-minutes."]}}